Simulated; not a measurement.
{"formula": "GdYbSe3", "space_group": "Cmcm", "property": "magnetic ground state among collinear orders", "method": {"name": "r²SCAN+rVV10", "program": "dft", "known_error": "On compounds of Ce, Yb and the actinides in our tests, it told rightly whether a magnet has a net moment or is an antiferromagnet in 29 of 41, and gave moments to 30 of 43 that have no magnetic order. Its competing phases and elements may have used any of our builds. Put on one zero, their energies agreed within 0.13 meV per atom in nine of ten, but about one magnetic run in fifty ended in another state."}, "notes": ["The moments are spins alone, and a site's is that within a sphere whose radius is about 0.4 of its atom's shortest bond.", "The values with spin–orbit coupling rest on a further run, with no atom moved and the spins started along c. All the others leave it out.", "r²SCAN binds trivalent Yb too weakly, by about 0.6 eV for each Yb atom beyond its usual error, and divalent YbCl₂ by 0.4, in our tests against measurement. It also puts Yb's filled 4f levels too high, which narrows the gap of a compound of divalent Yb or closes it.", "r²SCAN+rVV10 can give a metal moments that are too large, or that the real one lacks, and can choose the wrong order."], "caution": "Some of these results are doubtful; see the notes after them.", "values": {"magnetic_order": "antiferromagnetic", "kind_of_order_is_decided_in_this_method": true, "net_moment_μB_per_formula_unit": 0.0, "site_moments_μB": {"Gd": [6.99, -6.99], "Yb": [0.63, -0.63]}, "with_spin_orbit": {"sizes_of_spin_moments_μB": {"Gd": 6.97, "Yb": 0.54}}, "without_it_on_the_same_k_points": {"sizes_of_spin_moments_μB": {"Gd": 6.99, "Yb": 0.63}}, "list_of_orders": [{"order": "the ground state's order (spins opposed in all of the Gd–Gd pairs at 3.96 Å, half of the Gd–Yb pairs at 4.09 Å, half at 4.53 Å and half at 5.69 Å)", "energy_meV_per_magnetic_atom": -9.9}, {"order": "spins opposed in all of the Gd–Gd pairs at 3.96 Å, none of the Gd–Yb pairs at 4.09 Å, half at 4.53 Å and all at 5.69 Å", "energy_meV_per_magnetic_atom": -7.5}, {"order": "spins opposed in all of the Gd–Gd pairs at 3.96 Å, all of the Gd–Yb pairs at 4.09 Å, half at 4.53 Å and none at 5.69 Å", "energy_meV_per_magnetic_atom": -7.3}, {"order": "Gd opposed to Yb (spins opposed in none of the Gd–Gd pairs at 3.96 Å, all of the Gd–Yb pairs at 4.09 Å, all at 4.53 Å and all at 5.69 Å)", "energy_meV_per_magnetic_atom": -4.0}, {"order": "parallel spins", "energy_meV_per_magnetic_atom": 0}]}, "structure": {"cell": {"a": 3.961, "b": 13.041, "c": 9.836}, "sites": [["Gd", "4c", 0, 0.2506, 0.25], ["Yb", "4a", 0, 0, 0], ["Se", "4c", 0, 0.9077, 0.25], ["Se", "8f", 0, 0.3537, 0.5692]], "relaxed_in": "r²SCAN+rVV10", "starting_structure": "a guess, made by putting other elements into another crystal's structure, and relaxing or resizing it with learned potentials"}, "ground_state": {"method": "r²SCAN+rVV10", "program": "dft", "energy_above_hull_meV_per_atom": 43}, "notes_on_the_results": {"notes": ["By their coarse meshes of k-points, the list's energies can be several meV off.", "Spins are opposed in all of the Gd–Gd pairs at 3.96 Å and in all of the Yb–Yb pairs at 3.96 Å. The pairs that Se bridges at over 140° are Gd–Se–Yb at 5.69 Å (156°), half opposed.", "This is the lowest state found from 11 collinear starts. The list's distances and energies, per Gd or Yb atom, are from rougher runs with fewer k-points, on the structure relaxed from parallel spins. With the full k-points, and relaxed only where that promised a gain, this state lies 10.3 meV per Gd or Yb atom below parallel spins. Relaxing this order promised next to no gain, so its structure is the one to which the parallel start relaxed. The list leaves out further states, from −4.3 up.", "With an open 4f shell on Yb, the crystal may really have a gap: in our tests r²SCAN left none in NaYbS₂, to which HSE06 gave 2.2 eV.", "Spin–orbit coupling takes the ground state's density of states at the Fermi level from 0.36 to 0.49 per eV per atom."]}}